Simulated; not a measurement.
{"formula": "ZnGeN2", "space_group": "Pna2_1", "property": "point defect", "of": {"defect": "Sm on Zn's site"}, "method": {"name": "HSE06 supercell at one k-point, with the atoms held where r²SCAN left them after a search in PBEsol, and corrected for its size, with the 4f electrons of Sm held in the core, as many as Sm³⁺ has", "program": "VASP 6.6.1, with our DFT code for the band gap and the permittivities, and pydefect 0.10.1 for the correction", "known_error": "This sort of defect wasn't checked systematically, but donors' levels deeper than 0.1 eV were 0.3 eV from measured ones on average, and anion vacancies' 0.5 eV; any level at which the 4f shell of Sm gains or loses an electron is missing, and so is any charge that needs one."}, "notes": ["Charges from +1 to −1 were calculated, in a supercell of 64 atoms whose images lie 9.9 Å apart. There, at one k-point, VASP relaxed seven defect structures with PBEsol, and then, with r²SCAN, the best at each charge that the defect held. A relaxation stops, often at its first step in the second functional, once it is predicted to gain under 4 meV more in the first or 8 meV in the second, and that gain is counted. One that runs out of steps may have up to 50 meV left. The size correction (after Kumagai and Oba) uses a static permittivity of 9.6 to 10.5 by axis.", "The 4f electrons of Sm are held in the core, so any band edge, level or trapping that they would bring is left out.", "A DX centre isn't ruled out, since the search has missed that deep state of charge −1 in other such donors. Only the nearest neighbours are listed, so longer bonds may be left out.", "The remaining notes are on the crystal's structure and ground state.", "The gap in r²SCAN is typically 20 to 30% too narrow, by our tests."], "caution": "Some of these results are doubtful; see the notes after them.", "values": {"host_band_gap_eV": 3.25, "stable_charges": [1, 0], "transition_levels": [{"charges": "+1/0", "above_valence_band_eV": 3.22, "below_conduction_band_eV": 0.03, "kind": "shallow donor"}]}, "structure": {"cell": {"a": 5.447, "b": 6.425, "c": 5.187}, "sites": [["Zn", "4a", 0.0837, 0.1245, 0], ["Ge", "4a", 0.0766, 0.6254, 0.0009], ["N", "4a", 0.0661, 0.61, 0.3596], ["N", "4a", 0.0979, 0.1403, 0.393]], "relaxed_in": "r²SCAN", "starting_structure": "a measured one from the Crystallography Open Database"}, "ground_state": {"method": "r²SCAN", "program": "our DFT code", "energy_above_hull_meV_per_atom": 0, "magnetic_order": "none"}, "notes_on_the_results": {"notes": ["VASP then ran HSE06 on two of the defect's structures and on the perfect cell, with the atoms held. Those are the states that were stable in r²SCAN or might become so, and the hybrid hasn't tested any other charge. The valence-band top is the perfect cell's highest level, moved by r²SCAN's step from its k-point to the true top, and the gap of 3.3 eV is HSE06's by our DFT code.", "As the Fermi level rises through the gap, the defect's charge goes from +1 to 0. (+1/0) is shallow: no deeper state of its electron was found, and a hydrogen-like model with a calculated band mass of 0.21 free-electron masses binds it by roughly 0.028 eV. No negative state was found to be stable in the gap.", "Counting from the valence-band top, the study from r²SCAN's energies, in the same gap, has (+1/0) shallow, about 0.028 eV from its own band's edge by a hydrogen-like model.", "At a charge of +1, it has 4 N at 2.23 to 2.28 Å, where Zn had 4 N at 2.04 Å.", "In HSE06 some of the charge is in a band at a charge of 0, so that state is left out.", "These further numbers aren't settled. A state at a charge of 0 isn't counted, since some of the charge is in a band. If it is counted, then by HSE06's own states, at +1 and 0, (+1/0) lies 0.85 eV inside the conduction band. The energy of so spread an electron depends on the cell. At its one k-point, the perfect crystal's lowest empty level lies 1.26 eV above the conduction-band bottom, and the electron gains up to 0.18 eV by exchange with itself.", "A shallow level's depth isn't the hybrid's own, since the model takes its mass and permittivity from the study in r²SCAN. HSE06 often makes so wide a gap too narrow, by a few tenths of an eV or, in the widest, by over 2 eV, so levels may lie further from one edge or both than is given, and one just inside the true gap may be missed."]}, "run_times": {"this_property": ["Our DFT code, r²SCAN single point (16 atoms, 54 k-points): 8 s on 4 vCPUs (AMD EPYC).", "Our DFT code, HSE06 single point (16 atoms, 54 k-points): 57 s on 16 vCPUs (Intel Xeon).", "Our DFT code, r²SCAN single point with band energies (16 atoms, 108 k-points, bands at 4 k-points): 30 s on 4 vCPUs (Intel Xeon).", "Our DFT code, r²SCAN DFPT Γ-point phonons, permittivity and Born charges with their ground state (16 atoms, 96 k-points, 800-point k-mesh for the field's response in a reduced basis): 14 min on 16 vCPUs (AMD EPYC).", "pydefect, finite-size charge corrections, 8 runs: 2 to 3 s each on 4 vCPUs (AMD EPYC), summing to 19 s.", "Its runs, timed or not, include those on the perfect crystal, and the semilocal search for the defect's structures."]}}